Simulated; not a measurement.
{"formula": "Ca3RhZn2", "space_group": "Pnma", "property": "electric field gradients and quadrupole couplings", "method": {"name": "r²SCAN", "program": "dft", "known_error": "In our tests on 74 crystals, 83 quadrupole couplings of various elements lay typically 10% from the measured ones, and within 25% four times in five, though small ones can be far off."}, "notes": ["The gradients are for atoms at rest. Vzz is the tensor's principal value of largest size. A coupling is the size of eQVzz/h, for the isotope's tabulated quadrupole moment Q (Stone, IAEA, INDC(NDS)-0833, 2021). A site's number counts its element's sites in the structure's order."], "caution": "Some of these results are doubtful; see the notes after them.", "structure": {"cell": {"a": 11.981, "b": 4.216, "c": 12.103}, "sites": [["Ca", "4c", 0.0538, 0.25, 0.126], ["Ca", "4c", 0.2223, 0.25, 0.7913], ["Ca", "4c", 0.3858, 0.25, 0.0489], ["Rh", "4c", 0.1242, 0.25, 0.3683], ["Zn", "4c", 0.2983, 0.25, 0.4852], ["Zn", "4c", 0.4761, 0.25, 0.8135]], "relaxed_in": "r²SCAN", "starting_structure": "a calculated one from the Alexandria database"}, "values": {"sites": {"Ca1": {"Vzz_1e21_V_per_m2": -1.72, "asymmetry": 0.21, "isotope": "43Ca", "quadrupole_coupling_size_MHz": 1.7, "highest_NQR_line_MHz": 0.362}, "Ca2": {"Vzz_1e21_V_per_m2": 1.9, "asymmetry": 0.33, "isotope": "43Ca", "quadrupole_coupling_size_MHz": 1.87, "highest_NQR_line_MHz": 0.397}, "Ca3": {"Vzz_1e21_V_per_m2": 2.44, "asymmetry": 0.57, "isotope": "43Ca", "quadrupole_coupling_size_MHz": 2.41, "highest_NQR_line_MHz": 0.499}, "Rh": {"Vzz_1e21_V_per_m2": 3.63, "asymmetry": 0.73}, "Zn1": {"Vzz_1e21_V_per_m2": -6.64, "asymmetry": 0.37, "Vzz_axis": "towards a neighbouring Rh", "isotope": "67Zn", "quadrupole_coupling_size_MHz": 19.6, "highest_NQR_line_MHz": 5.73}, "Zn2": {"Vzz_1e21_V_per_m2": 6.44, "asymmetry": 0.79, "Vzz_axis": "at 90° to its shortest bond (to Rh)", "isotope": "67Zn", "quadrupole_coupling_size_MHz": 19.0, "highest_NQR_line_MHz": 5.2}}}, "ground_state": {"method": "r²SCAN", "program": "dft", "energy_above_hull_meV_per_atom": 0, "magnetic_order": "none"}, "notes_on_the_results": {"notes": ["At Ca1, Ca2, Ca3 and Rh, a coarser mesh of k-points may change the gradient by up to a quarter, or by 0.04 × 10²¹ V/m² where it is small."]}, "run_times": {"this_property": ["r²SCAN single point with electric field gradients, 2 runs (24 atoms): 32 s (144 k-points) and 58 s (320 k-points) on 16 vCPUs."]}}